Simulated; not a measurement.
{"formula": "Y3Cu4Si2", "space_group": "C2/m", "property": "optical response and colour of a metal", "method": {"name": "r²SCAN", "program": "dft", "known_error": "In our tests on 21 metals, its reflectance near 633 nm missed the measured one by 4 percentage points in the median, but by 19 to 28 in copper, TiN and AuAl₂, and in an earlier test by 38 in VN."}, "notes": ["The spectrum is that of independent particles, without local fields or spin–orbit coupling. The free electrons' damping isn't calculated, but taken as 0.1 eV. The transitions between bands are smeared by 0.1 eV, and their lifetimes, which would smooth peaks and dips, are left out.", "A reflectance is a flat surface's at normal incidence, and the colour is that of its mirror reflection in daylight. They and ε are means over polarisations. The film is free-standing and has that mean ε, and the sunlight is AM1.5G. The sphere is far smaller than the wavelength, and a value for a range is a mean over photon energy.", "r²SCAN puts the filled d bands of Cu too high, so any transitions from them begin too low, in a true metal by some tenths of an eV.", "The lowest plasmon is taken as the first energy at which ε₁ rises through zero with an ε₂ under 2, or under 5 if that zero is sharp. The strongest peak of energy loss can lie far higher. Over 8 eV ε₁ often grazes zero, so the plasmon can be many eV wide, and another zero could have counted. Its energy hasn't been tested against measurement."], "values": {"unscreened_plasma_energy_of_free_electrons_eV": 3.51, "least_unscreened_plasma_energy_over_polarisations_eV": 3.0, "polarisation_of_plasmon_and_onset": "in the direction in which the crystal conducts best", "lowest_plasmon_eV": 14.13, "interband_onset_eV": null, "reflectance_percent": {"450 nm": 34, "550 nm": 56, "633 nm": 62, "650 nm": 64}, "permittivity_at_633_nm": {"ε1": -7.9, "ε2": 12}, "interband_ε2": {"0.5 eV": 34, "0.75 eV": 36, "1 eV": 47, "1.25 eV": 42, "1.5 eV": 27, "2 eV": 11, "3 eV": 6.4, "5 eV": 8.7}, "plasmonic_quality_−ε1/ε2_at_633_nm": 0.66, "colour_CIELAB": {"L*": 79, "a*": -3, "b*": 21, "C*": 21}, "sunlight_absorbed_by_an_opaque_piece_percent": 41, "daylight_through_a_10_nm_film_percent": 40, "width_of_hyperbolic_range_eV": 0.0, "absorption_of_a_small_sphere_in_water_um2_per_um3": {"400 to 700 nm": 28, "700 to 1350 nm": 4.4}, "mean_interband_ε2_from_800_to_2500_nm": 39}, "structure": {"cell": {"a": 10.369, "b": 4.126, "c": 8.164, "beta": 107.98}, "sites": [["Y", "2a", 0, 0, 0], ["Y", "4i", 0.3352, 0, 0.3345], ["Cu", "4i", 0.057, 0, 0.3862], ["Cu", "4i", 0.2814, 0, 0.9403], ["Si", "4i", 0.3904, 0, 0.7218]], "relaxed_in": "r²SCAN", "starting_structure": "a calculated one from the Alexandria database"}, "ground_state": {"method": "r²SCAN", "program": "dft", "energy_above_hull_meV_per_atom": 26, "magnetic_order": "none"}, "notes_on_the_results": {"notes": ["The free electrons' plasma energy is 3.51 eV (3.9 at 34° from a, 3.6 along b and 3.0 at 52° from c). The plasmon is given for light polarised in the direction in which the crystal conducts best. That polarisation's ε₁ first rises through zero at 2.70 eV, but with an ε₂ of 4.6 that is too damped to count as a plasmon. With such a loss a zero counts only if its width is under a fifth of its energy, and this one's width is 0.74 eV. The lowest zero that is sharp, or has little loss, is the plasmon at 14.13 eV.", "Up to 8 eV, the mean ε₂ of the transitions between bands has local peaks of 48 at 1.1 eV and 9.7 at 4.3 eV. For light polarised in the direction in which the crystal conducts best, the ε₂ of the transitions between bands is already over 1 at 0.3 eV, the lowest energy that is looked at, so no onset is given. A clear window, in which it stays under 1 just above the plasmon, is looked for only where the plasmon lies under 5 eV.", "At 633 nm, depending on the polarisation, the reflectance runs from 58 to 65%, a contrast of 7 points.", "Between 0.5 and 5 eV, a small sphere of it in water absorbs with its most prominent peak at 2.57 eV, where its cross-section for each volume is 42 μm² per μm³ and ε is −1.6 + 4.9i for the polarisation that absorbs most. By 5 eV that cross-section has risen further, to 55. The sphere's plasmon needs ε₁ near −3.5 and a small ε₂.", "From 4.20 eV to 5.16 eV, ε₁ is negative for one polarisation and positive for another, and that is the widest of several such stretches. But to count as hyperbolic it has to be larger in size than ε₂ in both, and no such range is 0.05 eV wide. Within that stretch it comes nearest at 4.82 eV, where ε is −1.1 + 7.1i at 43° from a and 1.5 + 9.6i at 25° from c."]}, "run_times": {"this_property": ["r²SCAN single point with independent-particle optics (9 atoms, 450 k-points, 225-point k-mesh for the optics, 124 bands, k·p interpolation between the k-points): 43 s on 16 vCPUs (AMD EPYC)."]}}